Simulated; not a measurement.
{"series": "Adatoms on Ta(110) with Al in a quarter of its top layer", "what_changes": "the adatom", "about": "These values are gathered from the members' own records, and the series may have further members that aren't given here. A pair of members is compared in the methods that have both. The methods disagree on it if two put it in opposite orders, each by more than any stated margin, and it's otherwise too close to tell if one is within that margin. Signs are counted likewise. A percentage is null where the mean size is within the margin. Agreement between methods doesn't show that they're right.", "quantities": [{"quantity": "barrier for hopping, in the easiest direction, in eV", "methods_and_checks": ["Plane-wave PAW in the DFT code. Sites and paths were searched on a learned potential that was corrected to each member's first method, and were converged in every semilocal one, while any hybrid's values are single points. A barrier for hopping is the highest saddle on the lowest route that was found from the adatom's lowest site to a copy of it, less that site's energy. On flat faces, mostly of metals, r²SCAN+rVV10's barriers have a median error of 26% against 87 measurements, which misses our mark of 20%. No strained, capped, alloyed or partly covered metal was among them."], "members": [{"member": "Co", "r²SCAN+rVV10": 0.865, "PBEsol": 0.929, "RPBE": 0.852}, {"member": "Cu", "r²SCAN+rVV10": 0.533, "PBEsol": 0.508, "RPBE": 0.431}, {"member": "Mo", "r²SCAN+rVV10": 1.288, "PBEsol": 1.327, "RPBE": 1.266}, {"member": "Ru", "r²SCAN+rVV10": 1.165, "PBEsol": 1.14, "RPBE": 1.042}, {"member": "W", "r²SCAN+rVV10": 1.502, "PBEsol": 1.484, "RPBE": 1.422}], "agreement": {"margin": 0.02, "all methods": {"on_each_member's_sign": {"agree": 5, "disagree": 0}, "on_each_pair's_order": {"agree": 10, "disagree": 0}}, "PBEsol against r²SCAN+rVV10": {"on_each_member's_sign": {"agree": 5, "disagree": 0}, "on_each_pair's_order": {"agree": 10, "disagree": 0}, "mean_difference": 0.007, "mean_absolute_difference_as_percent_of_the_mean_size": 3.2, "mean_absolute_difference_in_changes_between_members_as_percent_of_their_mean_size": 10.2}, "RPBE against r²SCAN+rVV10": {"on_each_member's_sign": {"agree": 5, "disagree": 0}, "on_each_pair's_order": {"agree": 10, "disagree": 0}, "mean_difference": -0.068, "mean_absolute_difference_as_percent_of_the_mean_size": 6.4, "mean_absolute_difference_in_changes_between_members_as_percent_of_their_mean_size": 12.7}}}, {"quantity": "barrier for exchange with a surface atom, in eV", "methods_and_checks": ["Plane-wave PAW in the DFT code. Sites and paths were searched on a learned potential that was corrected to each member's first method, and were converged in every semilocal one, while any hybrid's values are single points. In an exchange the adatom takes a surface atom's place, and that atom becomes the adatom. On flat faces, mostly of metals, r²SCAN+rVV10's barriers have a median error of 26% against 87 measurements, which misses our mark of 20%. No strained, capped, alloyed or partly covered metal was among them."], "members": [{"member": "Co", "r²SCAN+rVV10": 1.174, "PBEsol": 0.855, "RPBE": 0.959}, {"member": "Mo", "r²SCAN+rVV10": 1.576, "PBEsol": 1.447, "RPBE": 1.429}, {"member": "Ru", "r²SCAN+rVV10": 1.351, "PBEsol": 1.209, "RPBE": 1.251}, {"member": "W", "r²SCAN+rVV10": 1.56, "PBEsol": 1.45, "RPBE": 1.419}], "agreement": {"margin": 0.02, "all methods": {"on_each_member's_sign": {"agree": 4, "disagree": 0}, "on_each_pair's_order": {"agree": 5, "disagree": 0, "too_close_to_tell": 1}}, "PBEsol against r²SCAN+rVV10": {"on_each_member's_sign": {"agree": 4, "disagree": 0}, "on_each_pair's_order": {"agree": 5, "disagree": 0, "too_close_to_tell": 1}, "mean_difference": -0.175, "mean_absolute_difference_as_percent_of_the_mean_size": 12.4, "mean_absolute_difference_in_changes_between_members_as_percent_of_their_mean_size": 45.2}, "RPBE against r²SCAN+rVV10": {"on_each_member's_sign": {"agree": 4, "disagree": 0}, "on_each_pair's_order": {"agree": 5, "disagree": 0, "too_close_to_tell": 1}, "mean_difference": -0.151, "mean_absolute_difference_as_percent_of_the_mean_size": 10.7, "mean_absolute_difference_in_changes_between_members_as_percent_of_their_mean_size": 24.8}}}, {"quantity": "adsorption energy, in eV", "methods_and_checks": ["Plane-wave PAW in the DFT code. Sites and paths were searched on a learned potential that was corrected to each member's first method, and were converged in every semilocal one, while any hybrid's values are single points. An adsorption energy is from the clean slab and the free atom, and is negative where the atom binds. Against 26 measured adsorption energies of metal atoms, nearly all on metals, r²SCAN+rVV10's median error is 26% (0.53 eV; always guessing the measured median gives 15%), and it binds too strongly in 21. That misses our mark of 10%."], "members": [{"member": "Co", "r²SCAN+rVV10": -4.57, "PBEsol": -5.458, "RPBE": -4.284}, {"member": "Cu", "r²SCAN+rVV10": -3.951, "PBEsol": -3.893, "RPBE": -3.139}, {"member": "Mo", "r²SCAN+rVV10": -4.833, "PBEsol": -5.826, "RPBE": -4.718}, {"member": "Ru", "r²SCAN+rVV10": -6.735, "PBEsol": -7.593, "RPBE": -6.262}, {"member": "W", "r²SCAN+rVV10": -6.425, "PBEsol": -7.185, "RPBE": -6.054}], "agreement": {"margin": 0.02, "all methods": {"on_each_member's_sign": {"agree": 5, "disagree": 0}, "on_each_pair's_order": {"agree": 10, "disagree": 0}}, "PBEsol against r²SCAN+rVV10": {"on_each_member's_sign": {"agree": 5, "disagree": 0}, "on_each_pair's_order": {"agree": 10, "disagree": 0}, "mean_difference": -0.688, "mean_absolute_difference_as_percent_of_the_mean_size": 13.4, "mean_absolute_difference_in_changes_between_members_as_percent_of_their_mean_size": 30.0}, "RPBE against r²SCAN+rVV10": {"on_each_member's_sign": {"agree": 5, "disagree": 0}, "on_each_pair's_order": {"agree": 10, "disagree": 0}, "mean_difference": 0.411, "mean_absolute_difference_as_percent_of_the_mean_size": 7.8, "mean_absolute_difference_in_changes_between_members_as_percent_of_their_mean_size": 21.3}}}]}